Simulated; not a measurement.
{"material": "amorphous Si₈₉N₆H₅ at 2.215 g/cm³", "family": "covalent amorphous films", "design": {"base": "Si", "second": "N", "second_percent": 6, "third": "H", "third_percent": 5, "fourth": null, "fourth_percent": 0, "packing": 94}, "nominal_atomic_percent": {"H": 5.0, "N": 6.0, "Si": 89.0}, "method": "One cell of this glass, which learned potentials quenched from the melt and DFT then relaxed. One cell's values scatter about the glass's. Springs hindered gas molecules from forming while it was hot, and where there is Si they also hinder any O from bonding to C or H. The density is an input. So fast a quench leaves far more dangling bonds than a real film has, and the composition may really crystallise or unmix. VASP then calculated the cells in r²SCAN+rVV10 at one k-point, without spin. A cell counts as relaxed if no force is over 0.15 eV/Å. A learned potential proposes how the ions follow a strain or a field, and directions in which it slides are pinned. That can leave one cell's modulus a fifth too high. The moduli are Voigt's averages, an upper bound. Neighbours are counted within 0.4 Å of the sum of their covalent radii but not across four-membered rings, and their means are over the atoms other than hydrogen. The mean bond length averages each kind of bond's median, and leaves out bonds to hydrogen. The formation energy is from the elements' crystals and molecules, whose runs had their own cutoff and k-meshes, with no correction. The electrons' responses are plain r²SCAN's. The spectrum is of independent electrons on a finer mesh, with the empty bands raised by HSE06's shift. The index is at 633 nm, from ε∞ in a finite field, with that spectrum's dispersion. A defect's absorption can pull a cell's index below √ε∞.", "check_against_measurements": {"summary": "Against measurements on deposited films, at their measured densities, this method's mean error, and its root-mean-square error in a change, were: Young's modulus 15% high and 31% (9 cases, and 4 with no value); index 31% high and 76% (10 cases, and 7 with no value); dielectric constant κ 4% low and 23% (13 cases, and 1 with no value). Over amorphous materials of all sorts, they were 1% high and 2% for 50 bond lengths, and 1% high and 13% for 53 coordination numbers. The index did no better than predicting no change. No formation energy or thermal conductivity was compared.", "properties": {"Young's modulus": {"bar": "missed, with an error in a change of 31%, against a bar of 22% and 143% for predicting no change", "least_change_taken_as_resolved": "37%"}, "dielectric constant κ": {"bar": "missed, with an error in a change of 23%, against a bar of 15% and 40% for predicting no change", "least_change_taken_as_resolved": "27%"}, "mean bond length": {"bar": "missed, with an error in a change of 2.7% among films, against a bar of 2% and 22% for predicting no change", "least_change_taken_as_resolved": "4%"}, "mean coordination number": {"bar": "missed, with an error in a change of 13% (15% among films), against a bar of 10% and 69% for predicting no change", "least_change_taken_as_resolved": "17%"}}, "failed": {"refractive index": "an error in a change of 76%, against a bar of 3.5% and 18% for predicting no change"}}, "atoms_in_the_cell": {"H": 6, "N": 6, "Si": 95}, "density_g_per_cm3": 2.215, "youngs_modulus_gpa": 102.707, "mean_coordination": 3.881, "mean_bond_length_angstrom": 2.313, "formation_energy_ev_per_atom": 0.186, "pressure_gpa": -1.355, "bulk_modulus_gpa": 63.692, "shear_modulus_gpa": 41.709, "hse06_gap_between_levels_at_gamma_ev": 0.512, "failures": ["It gave no response to a field. Its ε∞ was very uneven or far too large, as a level in the gap can make it, and is left out."], "structure_from_the_learned_potential": {"cubic_cell_side_angstrom": 12.74, "positions_angstrom": {"H": [[8.75, 9.912, 11.698], [8.753, 10.796, 0.808], [6.404, 5.089, 11.319], [4.571, 10.768, 11.23], [6.191, 11.829, 12.664], [5.532, 7.359, 9.765]], "N": [[4.762, 7.929, 5.671], [10.799, 12.713, 8.147], [0.063, 0.971, 6.688], [2.067, 2.934, 6.182], [4.979, 5.099, 6.217], [0.211, 0.761, 9.786]], "Si": [[12.485, 7.267, 5.681], [4.029, 9.325, 4.845], [4.866, 11.227, 9.842], [1.743, 0.017, 10.203], [5.667, 1.61, 9.69], [11.135, 6.426, 0.136], [11.901, 1.075, 11.192], [8.491, 7.911, 9.498], [6.815, 8.775, 1.368], [6.042, 0.316, 0.762], [0.433, 1.921, 0.245], [12.526, 6.628, 9.747], [11.881, 10.202, 10.628], [4.461, 8.987, 0.887], [4.401, 9.635, 8.255], [1.751, 6.358, 6.598], [10.19, 6.292, 9.246], [1.685, 4.115, 7.403], [4.878, 4.386, 2.966], [3.246, 4.847, 9.105], [9.257, 12.026, 0.136], [0.604, 2.224, 5.57], [6.834, 4.047, 12.302], [2.955, 10.511, 6.588], [1.311, 10.475, 9.744], [8.229, 8.565, 12.039], [10.77, 5.647, 5.389], [5.587, 2.118, 12.017], [9.681, 1.809, 10.554], [10.307, 11.326, 9.158], [6.829, 12.332, 9.507], [6.701, 2.947, 8.057], [3.227, 8.42, 2.824], [10.457, 10.926, 3.106], [3.83, 0.016, 6.81], [10.329, 4.631, 7.568], [4.484, 12.318, 2.423], [8.852, 2.989, 1.795], [5.182, 3.658, 5.192], [9.464, 7.595, 1.06], [6.462, 6.95, 8.667], [3.262, 6.096, 3.402], [7.989, 8.911, 5.701], [3.742, 0.421, 9.094], [9.11, 1.273, 4.997], [2.927, 8.668, 9.846], [7.457, 10.13, 3.569], [3.931, 6.394, 5.612], [3.056, 3.172, 2.106], [6.969, 4.58, 1.845], [0.477, 5.83, 1.036], [12.263, 11.444, 1.719], [6.87, 2.053, 5.776], [5.94, 8.408, 6.893], [6.003, 12.547, 5.954], [7.736, 6.742, 2.369], [3.178, 4.877, 11.49], [11.553, 9.124, 6.873], [9.067, 7.18, 4.387], [12.355, 4.404, 10.433], [3.378, 7.583, 11.971], [3.225, 1.271, 3.419], [9.422, 0.682, 7.283], [0.349, 12.194, 5.881], [11.602, 10.607, 5.063], [3.044, 11.103, 1.016], [12.244, 1.015, 2.264], [12.11, 3.921, 4.354], [1.315, 4.72, 2.947], [12.27, 3.499, 8.302], [1.038, 4.17, 12.206], [12.596, 8.804, 3.832], [3.417, 2.695, 12.549], [5.467, 11.086, 4.175], [1.096, 0.64, 3.936], [5.406, 4.943, 7.934], [9.036, 2.763, 8.4], [0.775, 10.436, 7.44], [10.371, 8.617, 2.973], [3.487, 2.068, 5.641], [12.14, 1.108, 8.277], [11.505, 11.749, 12.307], [8.784, 12.369, 10.653], [1.925, 6.861, 8.816], [10.567, 2.404, 3.354], [9.047, 3.355, 12.181], [7.703, 11.786, 7.431], [10.305, 5.034, 11.254], [1.297, 9.632, 1.988], [8.169, 0.749, 1.593], [9.213, 9.601, 7.787], [8.601, 12.231, 3.502], [12.194, 8.046, 11.538], [2.286, 0.499, 12.449], [1.279, 7.951, 0.271]]}}, "structure_relaxed_by_dft": {"cubic_cell_side_angstrom": 12.74, "positions_angstrom": {"H": [[8.709, 9.958, 11.671], [8.828, 10.796, 0.821], [6.333, 5.051, 11.317], [4.516, 10.725, 11.222], [6.235, 11.768, 12.716], [5.419, 7.305, 9.817]], "N": [[4.78, 7.92, 5.643], [10.818, 12.681, 8.124], [0.092, 1.001, 6.713], [2.089, 2.917, 6.162], [4.98, 5.102, 6.194], [0.216, 0.779, 9.787]], "Si": [[12.556, 7.176, 5.627], [4.049, 9.337, 4.848], [4.878, 11.218, 9.859], [1.746, 0.008, 10.185], [5.669, 1.641, 9.732], [11.128, 6.427, 0.106], [11.92, 1.107, 11.205], [8.37, 7.941, 9.512], [6.789, 8.756, 1.429], [6.091, 0.281, 0.784], [0.464, 1.95, 0.25], [12.494, 6.635, 9.734], [11.89, 10.205, 10.609], [4.462, 8.994, 0.887], [4.451, 9.632, 8.256], [1.781, 6.307, 6.571], [10.142, 6.356, 9.24], [1.686, 4.091, 7.395], [4.861, 4.408, 2.944], [3.213, 4.853, 9.095], [9.311, 12.032, 0.137], [0.607, 2.227, 5.564], [6.838, 4.053, 12.312], [3.043, 10.542, 6.591], [1.325, 10.468, 9.727], [8.2, 8.603, 12.022], [10.771, 5.612, 5.391], [5.637, 2.093, 12.065], [9.706, 1.826, 10.535], [10.322, 11.261, 9.103], [6.829, 12.374, 9.623], [6.696, 2.951, 8.074], [3.216, 8.474, 2.835], [10.466, 10.896, 3.129], [3.864, 0.037, 6.828], [10.319, 4.659, 7.577], [4.485, 12.319, 2.428], [8.86, 3.001, 1.775], [5.19, 3.657, 5.175], [9.468, 7.612, 1.017], [6.366, 6.918, 8.721], [3.237, 6.13, 3.374], [7.998, 8.882, 5.728], [3.755, 0.425, 9.115], [9.124, 1.278, 5.006], [2.923, 8.65, 9.803], [7.472, 10.131, 3.584], [3.942, 6.393, 5.576], [3.045, 3.158, 2.127], [6.97, 4.58, 1.856], [0.456, 5.831, 1.031], [12.246, 11.432, 1.719], [6.872, 2.058, 5.761], [5.937, 8.357, 6.908], [6.008, 12.563, 5.955], [7.77, 6.728, 2.366], [3.159, 4.834, 11.475], [11.752, 9.062, 6.816], [9.073, 7.16, 4.397], [12.3, 4.41, 10.433], [3.365, 7.566, 11.955], [3.211, 1.253, 3.436], [9.428, 0.675, 7.273], [0.351, 12.207, 5.926], [11.628, 10.621, 5.089], [3.047, 11.105, 1.007], [12.235, 1.017, 2.243], [12.111, 3.898, 4.354], [1.313, 4.712, 2.932], [12.256, 3.514, 8.307], [1.008, 4.198, 12.18], [12.576, 8.76, 3.856], [3.49, 2.684, 12.592], [5.477, 11.09, 4.176], [1.065, 0.627, 3.92], [5.372, 4.928, 7.923], [9.036, 2.767, 8.384], [0.876, 10.434, 7.404], [10.344, 8.592, 2.969], [3.518, 2.054, 5.645], [12.128, 1.118, 8.288], [11.558, 11.762, 12.291], [8.851, 12.361, 10.643], [1.893, 6.856, 8.787], [10.566, 2.401, 3.336], [9.038, 3.367, 12.164], [7.629, 11.857, 7.511], [10.249, 5.067, 11.222], [1.296, 9.661, 1.972], [8.224, 0.743, 1.586], [8.867, 9.785, 7.838], [8.633, 12.23, 3.511], [12.195, 8.059, 11.523], [2.295, 0.522, 12.427], [1.263, 7.953, 0.268]]}}, "run_times": ["melt and quenches on learned NEPs in LAMMPS, and an anneal on PET-MAD-S 1.6, 6 runs (101 to 107 atoms): 4,284 to 4,506 s each on 4 vCPUs (AMD EPYC).", "r²SCAN+rVV10 relaxation in VASP, 6 runs (101 to 107 atoms): 505 to 1,239 s each on 16 vCPUs (AMD EPYC, Intel Xeon).", "r²SCAN response to a field in VASP, with no result, 2 runs: 87 to 3,022 s each on 16 vCPUs (AMD EPYC, Intel Xeon).", "r²SCAN+rVV10 elastic constants in VASP, 6 runs (101 to 107 atoms): 752 to 1,705 s each on 16 vCPUs (AMD EPYC, Intel Xeon).", "HSE06 levels in VASP, 4 runs (101 to 107 atoms): 102 to 146 s each on 16 vCPUs (AMD EPYC, Intel Xeon).", "r²SCAN optical spectrum in VASP, 4 runs (101 to 107 atoms): 632 to 1,274 s each on 16 vCPUs (AMD EPYC, Intel Xeon).", "r²SCAN response to a field in VASP, 2 runs (101 to 107 atoms): 2,324 to 2,885 s each on 16 vCPUs (AMD EPYC).", "r²SCAN+rVV10 force constants in VASP, 2 runs (101 to 107 atoms): 810 to 882 s each on 16 vCPUs (AMD EPYC)."]}